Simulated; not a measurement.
{"formula": "NbS2", "space_group": "R3m", "property": "magnetic ground state among collinear orders", "method": {"name": "r²SCAN+rVV10", "program": "dft", "known_error": "On insulators without a U in our tests, it told rightly whether a magnet has a net moment or is an antiferromagnet in 124 of 135, missed measured ordered moments by 0.4 μB on average, and gave an order to 9 of 22 that really have none."}, "notes": ["The moments are spins alone, and a site's is that within a sphere whose radius is about 0.4 of its atom's shortest bond."], "caution": "Some of these results are doubtful; see the notes after them.", "structure": {"cell": {"a": 3.34, "c": 18.384}, "sites": [["Nb", "3a", 0, 0, 0], ["S", "3a", 0, 0, 0.2487], ["S", "3a", 0, 0, 0.4183]], "relaxed_in": "r²SCAN+rVV10", "starting_structure": "a calculated one from the Materials Project"}, "values": {"magnetic_order": "antiferromagnetic", "kind_of_order_is_decided_in_this_method": true, "net_moment_μB_per_formula_unit": 0.0, "site_moments_μB": {"Nb": [0.43, -0.43, 0.12, -0.12]}, "list_of_orders": [{"order": "the ground state's order (spins opposed in all of the Nb–Nb pairs at 5.79 Å and none at 6.42 Å)", "energy_meV_per_magnetic_atom": -6.4}, {"order": "parallel spins (0.4 μB on Nb)", "energy_meV_per_magnetic_atom": 0}, {"order": "spins opposed in none of the Nb–Nb pairs at 5.79 Å and all at 6.42 Å (0.4 μB on Nb)", "energy_meV_per_magnetic_atom": 6.2}, {"order": "no moments", "energy_meV_per_magnetic_atom": 89}]}, "ground_state": {"method": "r²SCAN+rVV10", "program": "dft", "energy_above_hull_meV_per_atom": 0}, "notes_on_the_results": {"notes": ["By their coarse meshes of k-points, the list's energies can be several meV off.", "Spins are parallel out to 3.34 Å, and opposed in all of the Nb–Nb pairs at 5.79 Å and in none at 6.42 Å. The spins form alternating (101) layers, 5.7 Å apart.", "This is the lowest state found from nine collinear starts. The list's distances and energies, per magnetic atom, are from rougher runs with fewer k-points, on the structure relaxed from parallel spins. With the two compared states relaxed and with the full k-points, this state lies 9.1 meV per magnetic atom below parallel spins. The atoms that count as magnetic here are half of the Nb.", "In its magnetic order, a distortion shifts atoms by up to 0.01 Å, which is averaged out in the structure that is given.", "Calculated moments can open a gap as narrow as this crystal's in one that is really a metal, as r²SCAN's do in TaSe₂, though a real gap may also be wider."]}}